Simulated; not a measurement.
{"formula": "TmAs", "space_group": "Fm-3m", "property": "the gap and the moments in HISS, a hybrid with two range separations", "method": {"name": "a middle-range hybrid, starting from the crystal as relaxed in r²SCAN", "program": "dft", "run_in": "HISS", "in_general": "HISS has exact exchange only at middle range (Lucero et al., 2012). Spin–orbit coupling and zero-point motion are left out. Allowing for those, in our tests it usually beat HSE06 in main-group semiconductors above 1.5 eV (tetrahedral ones mostly within 0.3), copper and silver halides, and wide-gap ionic crystals, though there it stays too narrow. Narrower gaps were too wide, and transition-metal oxides' by up to 3 eV. The DFT code gives the levels and the moments, and our own scripts find the band edges among them.", "caveats": ["The 4f electrons of Tm are held in the core, so these bands lack their levels, some of which may really lie inside a gap.", "The authors of HISS fitted its three parameters partly to the band gaps of a small set of solids, and this crystal may have been among them.", "Our PAW files hold the 4f electrons of Tm in the core, as those of a trivalent ion, so its 4f moments and levels are left out unless a method treats that shell by name."]}, "notes": ["The DFT code calculated the crystal as relaxed in r²SCAN, with no atom moved, in HISS, which has exact exchange only at middle range, on PBE: at most 36%, where two electrons are 0.8 Å apart, and none where they meet or are far apart.", "The ground state has no moments and none were allowed here, so a gap that needs them would be missed.", "The 4f electrons of Tm are held in the core, so these bands lack their levels, some of which may really lie inside a gap."], "values": {"band_gap_by_HISS_in_eV": 0, "excess_of_the_least_direct_gap_over_the_band_gap_by_HISS_in_eV": null}, "structure": {"cell": {"a": 5.716}, "sites": [["Tm", "4a", 0, 0, 0], ["As", "4b", 0.5, 0.5, 0.5]], "relaxed_in": "r²SCAN", "starting_structure": "a measured one from the Crystallography Open Database"}, "notes_on_the_results": {"notes": ["Band gap (HISS): none.", "Band gap (r²SCAN): none, so it is a metal. Its electrons could fill whole bands, but these overlap the next by at least 0.72 eV. The density of states at the Fermi level, averaged over about 0.1 eV, is 0.08 per eV per atom."]}, "run_times": {"this_calculation": ["HISS single point with band energies (2 atoms, 7×7×7 k-mesh, bands at 1 k-point): 24 s on 16 vCPUs (Intel Xeon)."]}}